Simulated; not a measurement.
{"formula": "BaZnCr2O8", "space_group": "R-3", "property": "phonon spectrum", "method": {"name": "harmonic phonons by finite displacements in r²SCAN", "program": "The DFT code for the forces and phonopy 4.13 for the interpolation, with our own scripts for the force constants and sums", "known_error": "In our tests of r²SCAN on insulators without moments, the highest optical frequency at Γ, without any longitudinal shift, was typically 1.3% from the measured one (91 crystals) and the entropy at 298 K 1.2% (62), with nine in ten within about 6 and 4%, but one soft polar mode was 30% too low."}, "notes": ["The force constants are from frozen waves at 4 distinct wavevectors, on a superlattice that is at least 10 Å across.", "The LO–TO splitting is from Born charges and ε∞ found by perturbation theory with r²SCAN.", "The optical frequencies at Γ are without the shift of the longitudinal modes.", "The sums over the modes are given whether or not the crystal survives to each temperature, and leave out anharmonicity and thermal expansion.", "An instability between the calculated wavevectors could be missed, as could a weak one to a uniform strain.", "The Debye temperature is that of a Debye spectrum with the same mean frequency, and can lie far from the usual one, which rests on the sound waves.", "The dispersion's lines are in the reciprocal axes of the conventional cell, and run from Γ up to the wave that doubles the primitive cell. A point with * is interpolated, which is least sure for the lowest branches, and can make a real mode imaginary. At ζ = 0 the longitudinal modes have their shift for that direction.", "Wavevectors q are in the reciprocal axes of the conventional cell.", "The remaining notes are on the crystal's structure and ground state.", "In a chromate or an alkali metal's vanadate, the gap in r²SCAN can be too wide, as four were by 15 to 23% in our tests."], "values": {"has_imaginary_modes": false, "highest_frequency_cm-1": 992, "optical_frequencies_at_gamma_cm-1": [92, 92, 97, 122, 122, 135, 135, 169, 174, 180, 180, 188, 188, 278, 288, 359, 359, 376, 376, 391, 397, 420, 420, 433, 433, 889, 889, 899, 907, 907, 910, 912, 953], "highest_longitudinal_frequency_at_gamma_cm-1": 988, "frequencies_at_zone_boundary_cm-1": {"q = (0, 1/2, 1)": [56, 68, 76, 95, 106, 112, 123, 140, 146, 148, 161, 178, 178, 197, 197, 212, 213, 258, 350, 360, 362, 382, 389, 391, 416, 427, 436, 460, 895, 902, 907, 909, 910, 926, 945, 991], "q = (0, 0, 3/2)": [56, 56, 67, 67, 77, 83, 120, 120, 146, 146, 157, 157, 174, 196, 203, 203, 287, 287, 371, 371, 371, 371, 400, 401, 408, 408, 440, 440, 889, 889, 908, 908, 909, 912, 953, 969], "q = (1/2, 0, 1/2)": [62, 69, 90, 95, 103, 122, 130, 140, 147, 157, 158, 164, 179, 183, 202, 203, 212, 258, 352, 360, 366, 383, 385, 388, 416, 428, 444, 450, 899, 904, 907, 912, 913, 928, 945, 986]}, "dispersion_cm-1": {"(ζ, 0, 0)": {"ζ = 0": [0, 0, 0, 92, 97, 102, 122, 122, 135, 143, 169, 174, 180, 180, 188, 237, 278, 288, 359, 360, 376, 376, 391, 397, 420, 420, 433, 438, 889, 889, 899, 907, 910, 912, 953, 988], "ζ = 3/4*": [45, 50, 70, 95, 103, 107, 125, 137, 144, 152, 155, 168, 176, 187, 201, 208, 250, 265, 362, 363, 368, 379, 384, 395, 415, 425, 438, 448, 893, 901, 903, 910, 916, 924, 935, 985], "ζ = 3/2": [56, 68, 76, 95, 106, 112, 123, 140, 146, 148, 161, 178, 178, 197, 197, 212, 213, 258, 350, 360, 362, 382, 389, 391, 416, 427, 436, 460, 895, 902, 907, 909, 910, 926, 945, 991]}, "(ζ, ζ, 0)": {"ζ = 0": [0, 0, 0, 92, 97, 102, 122, 122, 135, 143, 169, 174, 180, 180, 188, 237, 278, 288, 359, 360, 376, 376, 391, 397, 420, 420, 433, 438, 889, 889, 899, 907, 910, 912, 953, 988], "ζ = 1/3*": [58, 78, 79, 96, 111, 119, 123, 130, 153, 155, 163, 168, 171, 186, 196, 207, 231, 234, 359, 364, 367, 382, 385, 387, 418, 426, 440, 451, 901, 903, 907, 908, 927, 931, 934, 985], "ζ = 1/2": [56, 68, 76, 95, 106, 112, 123, 140, 146, 148, 161, 178, 178, 197, 197, 212, 213, 258, 350, 360, 362, 382, 389, 391, 416, 427, 436, 460, 895, 902, 907, 909, 910, 926, 945, 991]}, "(0, 0, ζ)": {"ζ = 0": [0, 0, 0, 92, 92, 115, 122, 122, 135, 135, 174, 180, 180, 188, 188, 192, 288, 288, 359, 359, 376, 376, 397, 404, 420, 420, 433, 433, 889, 889, 907, 907, 909, 912, 953, 969], "ζ = 3/4*": [32, 32, 41, 84, 84, 106, 121, 121, 140, 140, 167, 167, 175, 194, 198, 198, 287, 288, 363, 363, 375, 375, 398, 403, 414, 414, 437, 437, 889, 889, 908, 908, 909, 913, 953, 969], "ζ = 3/2": [56, 56, 67, 67, 77, 83, 120, 120, 146, 146, 157, 157, 174, 196, 203, 203, 287, 287, 371, 371, 371, 371, 400, 401, 408, 408, 440, 440, 889, 889, 908, 908, 909, 912, 953, 969]}}, "density_of_states": {"bin_width_cm-1": 50, "percent_of_modes": [1, 11, 13, 15, 7, 3, 0, 17, 9, 2, 0, 0, 0, 0, 0, 0, 0, 4, 16, 3]}, "mean_frequency_cm-1": 389, "mean_frequency_by_element_cm-1": {"Ba": 81, "Zn": 160, "Cr": 452, "O": 440}, "debye_temperature_of_the_mean_frequency_K": 746, "widest_gap_cm-1": 427, "branch_groups": [{"branches": 18, "range_cm-1": [0, 288], "kinetic_energy_percent": {"O": 51, "Ba": 17, "Zn": 16, "Cr": 16}}, {"branches": 10, "range_cm-1": [350, 460], "kinetic_energy_percent": {"O": 88, "Cr": 11}}, {"branches": 7, "range_cm-1": [887, 953], "kinetic_energy_percent": {"O": 76, "Cr": 24}}, {"branches": 1, "range_cm-1": [969, 992], "kinetic_energy_percent": {"O": 69, "Cr": 31}}], "zero_point_energy_meV_per_atom": 72.3, "vibrational_free_energy_meV_per_atom": {"50 K": 72, "100 K": 70, "200 K": 58, "298 K": 39, "600 K": -54, "1000 K": -231}, "vibrational_entropy_J_per_K_mol_atoms": {"50 K": 2.1, "100 K": 6.7, "200 K": 15.2, "298 K": 21.9, "600 K": 36.4, "1000 K": 48.3}, "isochoric_heat_capacity_J_per_K_mol_atoms": {"50 K": 4.2, "100 K": 9.4, "200 K": 15.2, "298 K": 18.3, "600 K": 22.5, "1000 K": 24.0}, "isochoric_specific_heat_at_298_K_J_per_g_K": 0.507, "mean_on_site_force_constant_N_per_m": {"Ba": 65, "Zn": 120, "Cr": 1001, "O": 266}, "rms_displacement_along_one_axis_at_298_K_Å": {"Ba": 0.107, "Zn": 0.095, "Cr": 0.083, "O": 0.109}, "rms_displacement_along_one_axis_at_0_K_Å": {"Ba": 0.041, "Zn": 0.045, "Cr": 0.04, "O": 0.063}, "rms_displacement_by_axis_at_298_K_Å": {"Ba": {"c": 0.116, "perpendicular to c": 0.101}, "Zn": {"c": 0.103, "perpendicular to c": 0.091}, "Cr": {"c": 0.088, "perpendicular to c": 0.08}, "O": {"c": 0.115, "perpendicular to c": 0.106}}}, "structure": {"cell": {"a": 5.033, "c": 21.864}, "sites": [["Ba", "3a", 0, 0, 0], ["Zn", "3b", 0, 0, 0.5], ["Cr", "6c", 0, 0, 0.2437], ["O", "6c", 0, 0, 0.3188], ["O", "18f", 0.0143, 0.3613, 0.8889]], "relaxed_in": "r²SCAN", "starting_structure": "a calculated one from the Alexandria database"}, "ground_state": {"method": "r²SCAN", "program": "dft", "energy_above_hull_meV_per_atom": 29, "magnetic_order": "none"}, "notes_on_the_results": {"notes": ["The zone's boundary is listed only where a wave doubles the cell. The softest mode there has 74% of its kinetic energy on Ba and 10% on O, and moves the atoms mostly along c. Ba moves furthest."]}, "run_times": {"this_property": ["r²SCAN single point, 15 runs (12 atoms, 128 k-points): 14 to 38 s each on 4 vCPUs (Intel Xeon), summing to 7.6 min.", "r²SCAN single point, 45 runs (24 atoms, 64 k-points): 11 to 41 s each on 16 vCPUs, summing to 18 min.", "r²SCAN DFPT permittivity and Born charges with their ground state (12 atoms, 81 k-points, further k-points of its own for the field's response): 13 s on 16 vCPUs (Intel Xeon).", "phonopy, phonon spectrum and thermal properties from given force constants (12 atoms): 17 s on 4 vCPUs (Intel Xeon).", "phonopy, phonon density of states from given force constants (12 atoms): 9 s on 4 vCPUs (Intel Xeon).", "phonopy, phonon dispersion from given force constants (12 atoms): 2 s on 4 vCPUs (Intel Xeon).", "Together these used 5.4 vCPU-hours."]}}